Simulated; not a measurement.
{"material": "CuAu(101) on TiSi₂(111) (C49 structure)", "family": "metal films on silicides and a germanide", "design": {"metal": "CuAu(101)", "substrate": "C49-TiSi2(111)"}, "interface": "CuAu(101) on TiSi₂(111) (C49 structure)", "metal_structure": "L1₀", "model": "A clean film on a clean face, at 0 K. It is strained to a common cell with at least six of its atoms to a layer, and never to a smaller one or a multiple of that, even where the two lattices match, so it usually meets the face at many different sites. The work of adhesion is the work to part them, or twice the metal's surface energy if that is less. The contact angle follows from it by the Young–Dupré equation.", "method": "r²SCAN+rVV10 with PAW at 450 eV, in the DFT code. The learned potential PET-MAD searched for the face's reconstruction and the film's placing, and DFT relaxed the lowest that it found, with the ceramic's lower half held and the film's outer layers rigid. There is no dipole correction. Each material's crystal and surface energy, and an insulator's band edges, were calculated once beforehand, and aren't among this design's timed runs.", "check_against_measurements": {"summary": "No measurement of wetting was found for these crystals, so the values are unchecked. On insulating oxides and halides, the same method's changes were 0.73 J/m² off, against 0.84 for predicting none.", "properties": {}}, "warnings": ["The film is perfectly ordered, and none of its elements is let gather at a face. Its contact angle is only formal."], "work_of_adhesion_J_per_m2": 2.3, "work_to_part_J_per_m2": 2.3, "work_to_part_before_sides_relax_J_per_m2": 2.79, "work_to_part_by_PET_MAD_J_per_m2": 1.88, "given_back_as_sides_relax_J_per_m2": {"film": 0.36, "ceramic": 0.13}, "contact_angle_degrees": 51, "metal_surface_energy_J_per_m2": 1.41, "ceramic_surface_energy_mean_of_both_faces_J_per_m2": 1.95, "first_layer_above_highest_ceramic_atom_angstrom": 1.69, "first_layer_to_nearest_ceramic_atom": {"Au–Si": {"least_angstrom": 2.45, "mean_angstrom": 2.61, "film_atoms": 8, "film_atoms_near_the_least": 7, "near_means_within_angstrom": 0.35}, "Au–Ti": {"least_angstrom": 2.91, "mean_angstrom": 3.46, "film_atoms": 8, "film_atoms_near_the_least": 4, "near_means_within_angstrom": 0.35}, "Cu–Si": {"least_angstrom": 2.29, "mean_angstrom": 2.4, "film_atoms": 8, "film_atoms_near_the_least": 8, "near_means_within_angstrom": 0.35}, "Cu–Ti": {"least_angstrom": 2.65, "mean_angstrom": 3.14, "film_atoms": 8, "film_atoms_near_the_least": 4, "near_means_within_angstrom": 0.35}}, "in_the_top_angstrom_of_a_cell_of_the_bare_face": "3 Si and 1 Ti", "area_angstrom2": 102.9, "film_principal_strains": [0.0399, -0.0413], "angle_as_laid_between_film_shortest_in_plane_bond_and_face_shortest_repeat_degrees": 38.0, "k_mesh": [3, 3, 1], "crystals": ["TiSi₂ is indexed in Cmcm, with a = 3.521 Å, b = 13.469 Å, c = 3.562 Å, as DFT relaxed it. It started from the Materials Project's entry mp-1077503, which PET-MAD relaxed first.", "CuAu is indexed in P4/mmm, with a = 2.845 Å, c = 3.533 Å, as DFT relaxed it. It started from the Crystallography Open Database's entry 9004223, which PET-MAD relaxed first."], "structure_relaxed_by_PET_MAD": {"cell_angstrom": [[-7.852, -4.929, 0.0], [5.179, -9.859, 0.0], [0.0, 0.0, 28.696]], "elements": ["Si", "Si", "Si", "Ti", "Ti", "Ti", "Ti", "Ti", "Ti", "Si", "Si", "Si", "Si", "Si", "Si", "Si", "Si", "Si", "Si", "Si", "Si", "Ti", "Ti", "Ti", "Ti", "Ti", "Ti", "Si", "Si", "Si", "Si", "Si", "Si", "Si", "Si", "Si", "Si", "Si", "Si", "Ti", "Ti", "Ti", "Ti", "Ti", "Ti", "Si", "Si", "Si", "Si", "Si", "Si", "Si", "Si", "Si", "Si", "Si", "Si", "Ti", "Ti", "Ti", "Ti", "Ti", "Ti", "Si", "Si", "Si", "Si", "Si", "Si", "Si", "Si", "Si", "Cu", "Cu", "Cu", "Cu", "Cu", "Cu", "Cu", "Cu", "Au", "Au", "Au", "Au", "Au", "Au", "Au", "Au", "Cu", "Cu", "Cu", "Cu", "Cu", "Cu", "Cu", "Cu", "Au", "Au", "Au", "Au", "Au", "Au", "Au", "Au", "Cu", "Cu", "Cu", "Cu", "Cu", "Cu", "Cu", "Cu", "Au", "Au", "Au", "Au", "Au", "Au", "Au", "Au", "Cu", "Cu", "Cu", "Cu", "Cu", "Cu", "Cu", "Cu", "Au", "Au", "Au", "Au", "Au", "Au", "Au", "Au"], "positions_angstrom": [[-0.228, -1.939, 5.5], [-2.01, -11.797, 5.5], [-1.119, -6.868, 5.5], [-2.115, -9.245, 5.846], [-1.224, -4.316, 5.846], [4.846, -9.245, 5.846], [-5.698, -6.085, 6.572], [0.372, -11.014, 6.572], [1.263, -6.085, 6.572], [1.278, -3.538, 6.356], [-0.504, -13.396, 6.356], [0.387, -8.467, 6.356], [-3.274, -5.237, 7.154], [2.796, -10.166, 7.154], [-4.165, -10.166, 7.154], [-3.721, -7.691, 7.19], [-2.83, -2.762, 7.19], [3.24, -7.691, 7.19], [-0.238, -4.496, 8.098], [-2.019, -14.354, 8.098], [-1.128, -9.425, 8.098], [-1.303, -6.878, 8.179], [-0.412, -1.949, 8.179], [-2.194, -11.807, 8.179], [-5.633, -8.614, 8.912], [-4.742, -3.685, 8.912], [1.328, -8.614, 8.912], [-5.685, -6.065, 9.05], [0.385, -10.994, 9.05], [1.276, -6.065, 9.05], [-3.253, -7.779, 9.744], [-2.362, -2.85, 9.744], [3.708, -7.779, 9.744], [-2.817, -5.313, 9.746], [3.253, -10.242, 9.746], [-3.708, -10.242, 9.746], [0.567, -2.101, 10.532], [-1.219, -11.967, 10.528], [-0.328, -7.046, 10.489], [-0.443, -4.47, 10.655], [-2.223, -14.327, 10.683], [-1.332, -9.406, 10.666], [-4.734, -6.241, 11.4], [1.34, -11.178, 11.394], [2.232, -6.242, 11.412], [-5.788, -8.61, 11.509], [-4.932, -3.686, 11.517], [1.169, -8.613, 11.501], [-2.386, -5.378, 12.179], [3.687, -10.319, 12.195], [-3.27, -10.325, 12.224], [-2.835, -7.844, 12.201], [-1.936, -2.914, 12.194], [-3.729, -12.775, 12.226], [0.504, -4.632, 13.12], [-6.455, -4.626, 13.257], [-0.333, -9.548, 13.161], [0.469, -2.088, 13.072], [-1.31, -11.939, 13.061], [-0.451, -6.998, 12.943], [-4.7, -8.756, 13.785], [-3.828, -3.793, 13.78], [2.236, -8.774, 13.833], [-4.884, -6.142, 14.225], [1.1, -11.095, 14.254], [1.846, -6.228, 14.201], [-2.048, -8.174, 14.54], [-1.322, -3.258, 14.582], [-3.11, -13.061, 14.584], [-2.075, -5.626, 14.602], [4.077, -10.574, 14.575], [-2.84, -10.452, 14.645], [-8.047, -21.937, 16.268], [-1.564, -19.024, 15.453], [-5.485, -26.707, 16.578], [-2.802, -21.893, 15.66], [1.076, -24.117, 16.48], [-4.214, -24.415, 16.488], [-0.243, -26.788, 16.134], [-6.652, -19.644, 16.234], [-2.795, -16.9, 16.558], [-3.801, -19.551, 16.742], [-0.363, -21.892, 16.514], [-5.361, -21.968, 16.708], [-1.595, -24.37, 16.448], [-6.978, -24.352, 16.547], [-2.823, -26.924, 16.194], [-4.065, -29.32, 16.542], [-9.763, -20.783, 18.796], [-3.248, -18.24, 18.868], [-7.169, -25.765, 18.777], [-4.572, -20.77, 18.886], [-0.623, -23.275, 18.736], [-5.893, -23.318, 18.83], [-1.95, -25.76, 18.691], [-3.233, -28.124, 18.719], [-8.495, -23.256, 18.642], [-1.936, -20.793, 18.653], [-5.829, -28.211, 18.768], [-3.218, -23.25, 18.658], [0.638, -25.718, 18.649], [-4.504, -25.735, 18.758], [-5.841, -18.318, 18.546], [-7.153, -20.786, 18.659], [-7.338, -22.274, 20.98], [-0.802, -19.809, 20.98], [-4.748, -27.203, 20.98], [-2.117, -22.274, 20.98], [1.788, -24.738, 20.98], [-3.433, -24.738, 20.98], [-4.707, -17.344, 20.98], [-6.022, -19.809, 20.98], [-2.097, -17.344, 20.98], [-3.412, -19.809, 20.98], [0.493, -22.274, 20.98], [-4.728, -22.274, 20.98], [-0.822, -24.738, 20.98], [-6.043, -24.738, 20.98], [-2.138, -27.203, 20.98], [-8.633, -19.809, 20.98], [-8.874, -21.304, 23.196], [-2.338, -18.839, 23.196], [-6.285, -26.233, 23.196], [-3.654, -21.304, 23.196], [0.252, -23.768, 23.196], [-4.969, -23.768, 23.196], [-1.064, -26.233, 23.196], [-7.559, -18.839, 23.196], [-7.58, -23.768, 23.196], [-1.043, -21.304, 23.196], [-4.99, -28.698, 23.196], [-2.359, -23.768, 23.196], [-3.633, -16.375, 23.196], [-3.674, -26.233, 23.196], [-4.948, -18.839, 23.196], [-6.264, -21.304, 23.196]]}, "structure_relaxed_by_DFT": {"cell_angstrom": [[-7.852, -4.929, 0.0], [5.179, -9.859, 0.0], [0.0, 0.0, 28.696]], "elements": ["Si", "Si", "Si", "Ti", "Ti", "Ti", "Ti", "Ti", "Ti", "Si", "Si", "Si", "Si", "Si", "Si", "Si", "Si", "Si", "Si", "Si", "Si", "Ti", "Ti", "Ti", "Ti", "Ti", "Ti", "Si", "Si", "Si", "Si", "Si", "Si", "Si", "Si", "Si", "Si", "Si", "Si", "Ti", "Ti", "Ti", "Ti", "Ti", "Ti", "Si", "Si", "Si", "Si", "Si", "Si", "Si", "Si", "Si", "Si", "Si", "Si", "Ti", "Ti", "Ti", "Ti", "Ti", "Ti", "Si", "Si", "Si", "Si", "Si", "Si", "Si", "Si", "Si", "Cu", "Cu", "Cu", "Cu", "Cu", "Cu", "Cu", "Cu", "Au", "Au", "Au", "Au", "Au", "Au", "Au", "Au", "Cu", "Cu", "Cu", "Cu", "Cu", "Cu", "Cu", "Cu", "Au", "Au", "Au", "Au", "Au", "Au", "Au", "Au", "Cu", "Cu", "Cu", "Cu", "Cu", "Cu", "Cu", "Cu", "Au", "Au", "Au", "Au", "Au", "Au", "Au", "Au", "Cu", "Cu", "Cu", "Cu", "Cu", "Cu", "Cu", "Cu", "Au", "Au", "Au", "Au", "Au", "Au", "Au", "Au"], "positions_angstrom": [[-0.228, -1.939, 5.5], [-2.01, -11.797, 5.5], [-1.119, -6.868, 5.5], [-2.115, -9.245, 5.846], [-1.224, -4.316, 5.846], [4.846, -9.245, 5.846], [-5.698, -6.085, 6.572], [0.372, -11.014, 6.572], [1.263, -6.085, 6.572], [1.278, -3.538, 6.356], [-0.504, -13.396, 6.356], [0.387, -8.467, 6.356], [-3.274, -5.237, 7.154], [2.796, -10.166, 7.154], [-4.165, -10.166, 7.154], [-3.721, -7.691, 7.19], [-2.83, -2.762, 7.19], [3.24, -7.691, 7.19], [-0.238, -4.496, 8.098], [-2.019, -14.354, 8.098], [-1.128, -9.425, 8.098], [-1.303, -6.878, 8.179], [-0.412, -1.949, 8.179], [-2.194, -11.807, 8.179], [-5.633, -8.614, 8.912], [-4.742, -3.685, 8.912], [1.328, -8.614, 8.912], [-5.685, -6.065, 9.05], [0.385, -10.994, 9.05], [1.276, -6.065, 9.05], [-3.253, -7.779, 9.744], [-2.362, -2.85, 9.744], [3.708, -7.779, 9.744], [-2.817, -5.313, 9.746], [3.253, -10.242, 9.746], [-3.708, -10.242, 9.746], [0.594, -2.121, 10.536], [-1.203, -11.978, 10.54], [-0.299, -7.06, 10.51], [-0.425, -4.489, 10.654], [-2.216, -14.353, 10.677], [-1.318, -9.425, 10.66], [-4.735, -6.245, 11.408], [1.338, -11.193, 11.409], [2.228, -6.245, 11.42], [-5.771, -8.624, 11.526], [-4.926, -3.696, 11.524], [1.186, -8.632, 11.53], [-2.364, -5.4, 12.174], [3.705, -10.348, 12.204], [-3.248, -10.346, 12.223], [-2.82, -7.865, 12.202], [-1.918, -2.942, 12.192], [-3.73, -12.8, 12.229], [0.54, -4.649, 13.153], [-6.426, -4.644, 13.245], [-0.328, -9.551, 13.173], [0.498, -2.12, 13.075], [-1.303, -11.958, 13.104], [-0.435, -7.014, 12.988], [-4.676, -8.793, 13.816], [-3.822, -3.824, 13.779], [2.258, -8.832, 13.874], [-4.838, -6.171, 14.147], [1.065, -11.123, 14.201], [1.894, -6.264, 14.152], [-2.028, -8.169, 14.568], [-1.313, -3.231, 14.601], [-3.096, -13.092, 14.574], [-2.046, -5.616, 14.619], [4.211, -10.582, 14.582], [-2.813, -10.442, 14.656], [-8.015, -21.943, 16.195], [-1.524, -19.101, 15.504], [-5.336, -26.751, 16.524], [-2.785, -21.992, 15.799], [1.104, -24.102, 16.462], [-4.168, -24.432, 16.466], [-0.128, -26.518, 16.014], [-6.641, -19.673, 16.207], [-2.72, -16.956, 16.59], [-3.794, -19.562, 16.728], [-0.275, -21.858, 16.46], [-5.364, -21.956, 16.725], [-1.576, -24.344, 16.488], [-6.913, -24.326, 16.596], [-2.669, -27.011, 16.227], [-4.051, -29.328, 16.583], [-9.834, -20.728, 18.819], [-3.318, -18.209, 18.863], [-7.223, -25.715, 18.782], [-4.632, -20.699, 18.879], [-0.654, -23.199, 18.725], [-5.964, -23.232, 18.856], [-2.01, -25.707, 18.703], [-3.266, -28.036, 18.722], [-8.561, -23.201, 18.576], [-1.956, -20.758, 18.606], [-5.857, -28.162, 18.739], [-3.257, -23.196, 18.614], [0.586, -25.678, 18.594], [-4.567, -25.664, 18.726], [-5.882, -18.267, 18.448], [-7.213, -20.734, 18.624], [-7.319, -22.262, 20.93], [-0.783, -19.798, 20.93], [-4.73, -27.192, 20.93], [-2.099, -22.262, 20.93], [1.807, -24.727, 20.93], [-3.414, -24.727, 20.93], [-4.688, -17.333, 20.93], [-6.004, -19.798, 20.93], [-2.078, -17.333, 20.93], [-3.394, -19.798, 20.93], [0.512, -22.263, 20.93], [-4.709, -22.263, 20.93], [-0.804, -24.727, 20.93], [-6.024, -24.727, 20.93], [-2.119, -27.192, 20.93], [-8.614, -19.798, 20.93], [-8.856, -21.293, 23.146], [-2.32, -18.828, 23.146], [-6.266, -26.222, 23.146], [-3.635, -21.293, 23.146], [0.27, -23.758, 23.146], [-4.95, -23.758, 23.146], [-1.045, -26.222, 23.146], [-7.54, -18.828, 23.146], [-7.561, -23.758, 23.146], [-1.025, -21.293, 23.146], [-4.971, -28.687, 23.146], [-2.34, -23.758, 23.146], [-3.614, -16.364, 23.146], [-3.656, -26.222, 23.146], [-4.93, -18.828, 23.146], [-6.245, -21.293, 23.146]]}, "run_times": ["search of a film's placings with PET-MAD (136 atoms): 263 s on 16 vCPUs (AMD EPYC).", "r²SCAN+rVV10 relaxation of a slab, 5 runs (64 to 136 atoms): 51 to 1,221 s each on 16 vCPUs (AMD EPYC)."]}